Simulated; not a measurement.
{"material": "AgMg(110) on YOF(0001) (rhombohedral oxyfluoride structure)", "family": "metal films on oxides and halides", "design": {"metal": "AgMg(110)", "substrate": "YOF(0001)"}, "interface": "AgMg(110) on YOF(0001) (rhombohedral oxyfluoride structure)", "metal_structure": "caesium chloride", "model": "A clean film on a clean face, at 0 K. It is strained to a common cell with at least six of its atoms to a layer, and never to a smaller one or a multiple of that, even where the two lattices match, so it usually meets the face at many different sites. The work of adhesion is the work to part them, or twice the metal's surface energy if that is less. The contact angle follows from it by the Young–Dupré equation.", "method": "r²SCAN+rVV10 with PAW at 450 eV, in the DFT code. The learned potential PET-MAD searched for the face's reconstruction and the film's placing, and DFT relaxed the lowest that it found, with the ceramic's lower half held and the film's outer layers rigid. There is no dipole correction. Each material's crystal and surface energy, and an insulator's band edges, were calculated once beforehand, and aren't among this design's timed runs.", "check_against_measurements": {"summary": "The work of adhesion was compared with published wetting, mostly read at second hand (Harding 1970, Ogino 1973, Li 1992, Gladkikh 2015, and others). Nearly all is of liquid drops, whose works were divided by 0.78, the median ratio of the liquids' measured tensions to the calculated surface energies. On 46 pairs, changes were 0.73 J/m² off, against 0.84 for predicting none, but changes of substrate alone were no better than predicting none, and Fe, Co and Ni on silica came out about 1 J/m² too low. So the least change is supported only for a change of metal. A single contact angle, fitted to all pairs, does better, at 0.60. Pairs that reacted in the laboratory were left out, though some are allowed here, such as Ti on MgO. The angle was not scored, and the height and the barrier are unchecked. Three pairs that were found later, on Y₂O₃ and BaTiO₃, were missed by 0.4 to 0.6 J/m², and leave those figures nearly as they are. Only 16 of the listed crystals were compared, so the rest are unchecked, as are films of Sb, Bi and compounds.", "properties": {"work of adhesion": {"bar": "missed, with an error in a change of 0.73 J/m² where at most 0.45 was allowed, and 73% of signs right where 80% were needed", "least_change_taken_as_resolved": "0.8 J/m²"}}, "failed": {"a work of adhesion's change between two substrates": "an error in a change of 0.68 J/m², against a bar of 0.45 and 0.60 for predicting no change"}}, "warnings": ["The film is perfectly ordered, and none of its elements is let gather at a face. Its contact angle is only formal."], "work_of_adhesion_J_per_m2": 0.51, "work_to_part_J_per_m2": 0.51, "work_to_part_before_sides_relax_J_per_m2": 0.73, "work_to_part_by_PET_MAD_J_per_m2": 0.64, "given_back_as_sides_relax_J_per_m2": {"film": 0.03, "ceramic": 0.19}, "contact_angle_degrees": 122, "metal_surface_energy_J_per_m2": 1.09, "ceramic_surface_energy_mean_of_both_faces_J_per_m2": 0.68, "first_layer_above_highest_ceramic_atom_angstrom": 2.12, "first_layer_to_nearest_ceramic_atom": {"Ag–F": {"least_angstrom": 3.06, "mean_angstrom": 3.16, "film_atoms": 4, "film_atoms_near_the_least": 4, "near_means_within_angstrom": 0.35}, "Ag–Y": {"least_angstrom": 3.61, "mean_angstrom": 3.77, "film_atoms": 4, "film_atoms_near_the_least": 3, "near_means_within_angstrom": 0.35}, "Ag–O": {"least_angstrom": 4.26, "mean_angstrom": 4.36, "film_atoms": 4, "film_atoms_near_the_least": 3, "near_means_within_angstrom": 0.35}, "Mg–F": {"least_angstrom": 2.11, "mean_angstrom": 2.11, "film_atoms": 4, "film_atoms_near_the_least": 4, "near_means_within_angstrom": 0.35}, "Mg–Y": {"least_angstrom": 3.58, "mean_angstrom": 3.66, "film_atoms": 4, "film_atoms_near_the_least": 4, "near_means_within_angstrom": 0.35}, "Mg–O": {"least_angstrom": 4.0, "mean_angstrom": 4.07, "film_atoms": 4, "film_atoms_near_the_least": 4, "near_means_within_angstrom": 0.35}}, "in_the_top_angstrom_of_a_cell_of_the_bare_face": "1 F", "area_angstrom2": 62.1, "film_principal_strains": [0.0179, -0.0027], "angle_as_laid_between_film_shortest_in_plane_bond_and_face_shortest_repeat_degrees": 25.3, "k_mesh": [4, 3, 1], "electron_barrier_with_HSE06_edges_eV": 1.82, "ceramic_HSE06_gap_on_its_mesh_eV": 6.66, "barrier_range_over_the_middle_atoms_eV": 0.22, "barrier_definition": "The bulk's HSE06 conduction edge, lined up on the electrostatic potential at the slab's middle atoms, less the slab's r²SCAN+rVV10 Fermi level. The range is the span of those atoms' line-ups. That span is between single sites of a thin, relaxed slab, and isn't the mean's error. In 173 test designs the innermost atoms alone moved the mean by at most about 0.25 eV.", "bulk_HSE06_and_r2SCAN_edges_seconds_on_16_CPUs": 13, "crystals": ["YOF is indexed in R-3m, with a = 3.786 Å, c = 18.834 Å, as DFT relaxed it. It started from the Crystallography Open Database's entry 2106385, which PET-MAD relaxed first.", "AgMg is indexed in Pm-3m, with a = 3.288 Å, as DFT relaxed it. It started from the Crystallography Open Database's entry 1509456, which PET-MAD relaxed first."], "structure_relaxed_by_PET_MAD": {"cell_angstrom": [[5.679, 3.279, 0.0], [-1.893, 9.836, 0.0], [0.0, 0.0, 31.598]], "elements": ["F", "F", "F", "F", "F", "Y", "Y", "Y", "Y", "Y", "O", "O", "O", "O", "O", "O", "O", "O", "O", "O", "Y", "Y", "Y", "Y", "Y", "F", "F", "F", "F", "F", "F", "F", "F", "F", "F", "Y", "Y", "Y", "Y", "Y", "O", "O", "O", "O", "O", "O", "O", "O", "O", "O", "Y", "Y", "Y", "Y", "Y", "F", "F", "F", "F", "F", "Mg", "Mg", "Mg", "Mg", "Ag", "Ag", "Ag", "Ag", "Mg", "Mg", "Mg", "Mg", "Ag", "Ag", "Ag", "Ag", "Mg", "Mg", "Mg", "Mg", "Ag", "Ag", "Ag", "Ag", "Mg", "Mg", "Mg", "Mg", "Ag", "Ag", "Ag", "Ag"], "positions_angstrom": [[-0.001, 6.556, 5.5], [1.892, 9.835, 5.5], [3.785, 13.114, 5.5], [1.892, 3.278, 5.5], [3.785, 6.556, 5.5], [1.892, 7.649, 6.562], [3.786, 10.928, 6.562], [-0.0, 10.928, 6.562], [3.786, 4.37, 6.562], [-0.0, 4.37, 6.562], [3.785, 8.742, 7.126], [-0.001, 8.742, 7.126], [1.892, 12.021, 7.126], [-0.001, 2.185, 7.126], [1.892, 5.464, 7.126], [1.893, 7.65, 8.813], [3.786, 10.928, 8.813], [-0.0, 10.928, 8.813], [3.786, 4.371, 8.813], [-0.0, 4.371, 8.813], [3.786, 8.743, 9.375], [-0.0, 8.743, 9.375], [1.893, 12.021, 9.375], [-0.0, 2.185, 9.375], [1.893, 5.464, 9.375], [-0.0, 6.558, 10.426], [1.893, 9.836, 10.426], [0.0, 0.0, 10.426], [1.893, 3.279, 10.426], [3.786, 6.558, 10.426], [3.777, 8.742, 11.853], [0.005, 8.732, 11.846], [3.8, 2.193, 11.853], [-0.009, 2.198, 11.846], [1.884, 5.46, 11.854], [-0.001, 6.545, 12.843], [1.887, 9.833, 12.816], [3.804, 13.126, 12.817], [1.884, 3.278, 12.814], [3.772, 6.566, 12.842], [1.878, 7.63, 13.452], [3.803, 10.928, 13.443], [0.007, 10.934, 13.399], [3.792, 4.388, 13.44], [-0.029, 4.371, 13.451], [0.019, 6.511, 15.261], [1.863, 9.822, 15.101], [3.838, 13.144, 15.151], [1.861, 3.262, 15.095], [3.756, 6.593, 15.262], [1.879, 7.701, 15.686], [3.762, 10.965, 15.646], [0.031, 10.948, 15.654], [3.803, 4.332, 15.641], [0.033, 4.334, 15.686], [3.429, 9.139, 17.093], [0.015, 8.662, 16.941], [1.898, 12.033, 16.64], [-0.055, 2.229, 16.944], [2.072, 4.917, 17.114], [8.052, 7.463, 18.967], [5.343, 5.676, 18.953], [2.952, 9.737, 18.962], [5.722, 11.574, 18.948], [4.935, 2.808, 19.323], [7.998, 4.576, 19.351], [5.512, 8.605, 19.384], [2.651, 6.975, 19.381], [3.63, 2.054, 21.587], [6.455, 3.692, 21.467], [4.096, 7.776, 21.546], [6.928, 9.434, 21.553], [3.841, 4.907, 21.264], [6.711, 6.561, 21.31], [4.316, 10.651, 21.274], [7.172, 12.307, 21.315], [8.112, 7.378, 23.774], [5.272, 5.738, 23.774], [2.906, 9.837, 23.774], [5.746, 11.476, 23.774], [5.036, 2.869, 23.774], [7.875, 4.509, 23.774], [5.509, 8.607, 23.774], [2.67, 6.968, 23.774], [3.616, 2.05, 26.098], [6.456, 3.689, 26.098], [4.089, 7.788, 26.098], [6.929, 9.427, 26.098], [3.853, 4.919, 26.098], [6.692, 6.558, 26.098], [4.326, 10.656, 26.098], [7.166, 12.296, 26.098]]}, "structure_relaxed_by_DFT": {"cell_angstrom": [[5.679, 3.279, 0.0], [-1.893, 9.836, 0.0], [0.0, 0.0, 31.598]], "elements": ["F", "F", "F", "F", "F", "Y", "Y", "Y", "Y", "Y", "O", "O", "O", "O", "O", "O", "O", "O", "O", "O", "Y", "Y", "Y", "Y", "Y", "F", "F", "F", "F", "F", "F", "F", "F", "F", "F", "Y", "Y", "Y", "Y", "Y", "O", "O", "O", "O", "O", "O", "O", "O", "O", "O", "Y", "Y", "Y", "Y", "Y", "F", "F", "F", "F", "F", "Mg", "Mg", "Mg", "Mg", "Ag", "Ag", "Ag", "Ag", "Mg", "Mg", "Mg", "Mg", "Ag", "Ag", "Ag", "Ag", "Mg", "Mg", "Mg", "Mg", "Ag", "Ag", "Ag", "Ag", "Mg", "Mg", "Mg", "Mg", "Ag", "Ag", "Ag", "Ag"], "positions_angstrom": [[-0.001, 6.556, 5.5], [1.892, 9.835, 5.5], [3.785, 13.114, 5.5], [1.892, 3.278, 5.5], [3.785, 6.556, 5.5], [1.892, 7.649, 6.562], [3.786, 10.928, 6.562], [-0.0, 10.928, 6.562], [3.786, 4.37, 6.562], [-0.0, 4.37, 6.562], [3.785, 8.742, 7.126], [-0.001, 8.742, 7.126], [1.892, 12.021, 7.126], [-0.001, 2.185, 7.126], [1.892, 5.464, 7.126], [1.893, 7.65, 8.813], [3.786, 10.928, 8.813], [-0.0, 10.928, 8.813], [3.786, 4.371, 8.813], [-0.0, 4.371, 8.813], [3.786, 8.743, 9.375], [-0.0, 8.743, 9.375], [1.893, 12.021, 9.375], [-0.0, 2.185, 9.375], [1.893, 5.464, 9.375], [0.0, 6.558, 10.426], [1.893, 9.836, 10.426], [0.0, 0.0, 10.426], [1.893, 3.279, 10.426], [3.786, 6.558, 10.426], [3.777, 8.737, 11.801], [0.0, 8.727, 11.795], [3.803, 2.193, 11.797], [-0.012, 2.191, 11.795], [1.883, 5.457, 11.802], [0.005, 6.533, 12.86], [1.882, 9.823, 12.825], [3.806, 13.123, 12.822], [1.876, 3.272, 12.825], [3.77, 6.569, 12.859], [1.877, 7.627, 13.421], [3.8, 10.92, 13.413], [0.013, 10.933, 13.365], [3.787, 4.382, 13.41], [-0.03, 4.366, 13.422], [0.027, 6.503, 15.187], [1.85, 9.799, 15.052], [3.848, 13.148, 15.077], [1.838, 3.255, 15.049], [3.753, 6.596, 15.188], [1.883, 7.69, 15.711], [3.769, 10.961, 15.631], [0.024, 10.941, 15.674], [3.807, 4.334, 15.628], [0.026, 4.338, 15.715], [3.469, 9.091, 16.935], [-0.008, 8.669, 16.802], [1.911, 12.032, 16.449], [-0.062, 2.208, 16.806], [2.043, 4.971, 16.957], [8.036, 7.503, 18.902], [5.351, 5.673, 18.892], [2.97, 9.726, 18.894], [5.718, 11.598, 18.888], [4.924, 2.815, 19.226], [8.008, 4.596, 19.255], [5.508, 8.602, 19.291], [2.655, 6.992, 19.282], [3.634, 2.065, 21.519], [6.457, 3.696, 21.399], [4.097, 7.781, 21.48], [6.928, 9.449, 21.48], [3.849, 4.928, 21.266], [6.712, 6.564, 21.31], [4.33, 10.657, 21.269], [7.171, 12.323, 21.308], [8.12, 7.382, 23.723], [5.281, 5.743, 23.723], [2.915, 9.841, 23.723], [5.754, 11.481, 23.723], [5.044, 2.874, 23.723], [7.884, 4.513, 23.723], [5.518, 8.612, 23.723], [2.678, 6.972, 23.723], [3.624, 2.054, 26.048], [6.464, 3.694, 26.048], [4.098, 7.792, 26.048], [6.937, 9.432, 26.048], [3.861, 4.923, 26.048], [6.701, 6.563, 26.048], [4.334, 10.661, 26.048], [7.174, 12.3, 26.048]]}, "notes_on_the_results": {"warnings": ["The ceramic's top, from which the height is taken, is at its highest F, and 0.25 Å above the bare face's. Of the atoms in its outer 1 Å, 3 of 5 F have risen by 0.10 to 0.25 Å and 1 of 5 F has sunk by 0.26 Å. The rest have kept their heights within 0.1 Å."]}, "run_times": ["search of a film's placings with PET-MAD (92 atoms): 73 s on 16 vCPUs (AMD EPYC).", "r²SCAN+rVV10 relaxation of a slab, 5 runs (32 to 92 atoms): 43 to 238 s each on 16 vCPUs (AMD EPYC).", "r²SCAN+rVV10 levels of a slab (92 atoms): 136 s on 16 vCPUs (Intel Xeon)."]}